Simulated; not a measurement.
{"formula": "Sn2O3", "space_group": "C2/m", "property": "surface energy and band edges", "of": {"face": "(1 0 -1)", "termination": "O, with SnO at 1.26 Å beneath it as cut"}, "method": {"name": "r²SCAN+rVV10 on a slab, with HSE06 for the band edges that are marked so", "program": "dft", "known_error": "In our tests on ten faces, ionisation energies were on average 0.4 eV off in HSE06 and 0.8 in r²SCAN, and up to 1.1 and 1.7 too low (MgO), and seven faces' affinities 0.3 and 0.4 eV off on average, and up to 0.9 and 1.2; the surface energy is untested."}, "notes": ["Layers, chains or molecules can stay where the learned potential left them, with forces under the limit, so the outer atoms' moves are unsure.", "The cut parts a slightly buckled plane of atoms, and a face that ends in the whole plane can have very different values.", "The cut breaks 5.0 Sn–O (2.12 Å) bonds per nm², for the two new faces together.", "The slab is bare and stoichiometric. A learned potential (PET-OMat) chose its cut and starting positions, from which r²SCAN+rVV10 relaxed it, with its middle held. A reconstruction may have been missed.", "The values leave out spin–orbit coupling.", "The remaining notes are on the crystal's structure and ground state.", "The gap in r²SCAN+rVV10 is typically 20 to 30% too narrow, by our tests."], "caution": "Some of these results are doubtful; see the notes after them.", "structure": {"cell": {"a": 14.534, "b": 3.213, "c": 7.874, "beta": 121.63}, "sites": [["Sn", "4i", 0.1198, 0, 0.359], ["Sn", "4i", 0.3504, 0, 0.1784], ["O", "4i", 0.1342, 0, 0.6418], ["O", "4i", 0.1802, 0, 0.0165], ["O", "4i", 0.4898, 0, 0.7292]], "relaxed_in": "r²SCAN+rVV10", "starting_structure": "a calculated one from the Alexandria database", "slab": {"atoms": 50, "thickness_A": 19.7, "surface_cell": {"a": 3.21, "b": 12.38, "gamma": 90.0}}}, "values": {"surface_energy_J_per_m2": 0.48, "ionisation_energy_eV": 5.45, "electron_affinity_eV": 3.94, "ionisation_energy_hse06_eV": 5.65, "electron_affinity_hse06_eV": 3.64, "gap_at_face_eV": 1.51, "tensile_surface_stress_averaged_over_directions_N_per_m": 0.1, "outer_atoms_move_out_from_slab_middle_A": {"O": -0.17}}, "ground_state": {"method": "r²SCAN+rVV10", "program": "dft", "energy_above_hull_meV_per_atom": 122, "magnetic_order": "none"}, "notes_on_the_results": {"notes": ["Relaxing forms new Sn–O bonds of 2.15 Å in place of severed ones.", "It moves Sn atoms by up to 1.7 Å, so the values are of a face that has rearranged, and may no longer end as it was cut.", "The remaining notes are on the crystal's structure and ground state.", "Another structure of this formula, one from OQMD in space group R-3, lies 37 meV per atom below the crystal."]}, "run_times": {"this_property": ["The learned potential PET-OMat, first guess at the structure, which DFT may not use (10 atoms): 11 s on 4 vCPUs (Intel Xeon).", "The learned potential PET-OMat, screening and relaxations of candidate slabs, 3 runs (at most 128 atoms): from 65 s (1 face) to 3.5 min (13 faces) on 16 vCPUs (AMD EPYC), summing to 6.0 min.", "r²SCAN+rVV10 relaxation in a fixed cell, 5 runs (cell with vacuum): from 12 s (20 atoms, 15 k-points, 4 steps) to 2.1 min (50 atoms, 5 k-points, 11 steps) on 16 vCPUs (Intel Xeon), summing to 4.0 min.", "r²SCAN+rVV10 single point, 6 runs: from 14 s (10 atoms, 98 k-points) to 36 s (30 atoms, 4 k-points, cell with vacuum) on 4 vCPUs (Intel Xeon), summing to 2.5 min.", "r²SCAN+rVV10 single point, 4 runs (cell with vacuum): from 12 s (30 atoms, 14 k-points) to 64 s (50 atoms, 14 k-points) on 16 vCPUs, summing to 1.9 min.", "r²SCAN+rVV10 single point with band energies, 2 runs (cell with vacuum): 30 s (30 atoms, 21 k-points, bands at 31 k-points) and 56 s (50 atoms, 14 k-points, bands at 23 k-points) on 16 vCPUs (Intel Xeon).", "r²SCAN+rVV10 single point with band energies, 2 runs (10 atoms, bands at 1 k-point): 9 s (81 k-points) and 10 s (60 k-points) on 4 vCPUs (Intel Xeon).", "HSE06 single point with band energies (10 atoms, 81 k-points, bands at 5 k-points): 21 s on 16 vCPUs (AMD EPYC).", "HSE06 single point, 2 runs (cell with vacuum): 46 s (20 atoms, 8 k-points) and 63 s (30 atoms, 4 k-points) on 16 vCPUs (Intel Xeon).", "Together these used 4.3 vCPU-hours.", "These runs were for 3 cuts of its faces together."]}}